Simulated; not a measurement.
{"material": "amorphous SiO₂/largely crystalline HfO₂ with an oxide layer of 50% Gd and 50% Y", "family": "dipole layers between amorphous silica and largely crystalline hafnia", "design": {"dopant": "Y", "codopant": "Gd", "share": 50}, "added_cations_1e14_per_cm2": {"Gd": 3.63, "Y": 3.63}, "method": "Learned potentials made this structure. NEP89 quenched the two films, and PET-MAD relaxed them, and then, with every mass set to 25 u, melted the middle of the stack at 5000 K, held it at 3200 K for 4.5 ps, cooled it to 1400 K in 9 ps and then to 100 K, and relaxed it. r²SCAN in VASP at 420 eV (PAW, Γ point, dipole correction) then relaxed it for up to 12 steps, towards 0.12 eV/Å. Atoms tagged 0 stayed where the potentials put them, and those tagged 2 moved as one body. A threshold shift is the vacuum step of a blank, which is the same stack with a layer of HfO₂, less this stack's. The learned potential is poor for open 4f shells, so it melted Y in place of Gd, and only the DFT relaxation tells the two apart. There Gd is trivalent, with its 4f electrons held in the core, so their levels are left out of the gap. Our DFT code has no PAW file of Eu, Gd or Yb with 4f in the core, so VASP calculated these cells. The undoped ones are our DFT code's.", "check_against_measurements": "This method missed its check: for six elements, differences between mean shifts were 0.32 V off, where 0.25 was allowed and predicting no change gives 0.44. That supports a large change's direction, and not its size. The other quantities are unchecked. Measured with Gd alone, in other stacks: about −0.35 V from a cap of unknown dose, though +0.11 V without the gate's silicon overlayer (Caraveo-Frescas et al., Applied Physics Letters, 2012). Measured with Y alone, in other stacks: −0.14 V for 0.1 nm of its oxide, and −0.22 V for 0.7 nm (Zheng et al., IEEE Transactions on Electron Devices, 2022).", "limits": "There is no silicon channel, gate metal or fixed charge, and the layer was put at the interface by hand. The potentials have no explicit long-range electrostatics. PET-MAD's energies favour large dipoles more than r²SCAN's do, so it probably exaggerates differences between layers. The slab's free faces can set its gap. The melt's height is fixed by an assumed volume for each oxide, which the added thickness mostly repeats.", "note": "This is one small glass. Its step scatters from glass to glass by 0.6 to 1.2 V, depending on the layer, so only the mean of many is a prediction. A state's shares are of its weight inside VASP's PAW spheres, and another division would give other shares.", "zero_of_the_shifts": "The blank only adds HfO₂ to HfO₂, which should shift nothing, yet its vacuum step lies 0.26 ± 0.05 V from that of the stack with no layer, for an unknown cause. So the zero of these shifts is unsure by about that much, and those from the blank were mostly more negative than the measured ones.", "threshold_shift_of_all_cells_V": {"mean": -0.5, "standard_error": 0.072, "cells": 128, "mean_from_the_stack_with_no_layer": -0.236}, "r2SCAN": {"vacuum_step_hafnia_less_silica_eV": -0.745, "slab_gap_eV": 4.01, "highest_filled_state_shares": {"Si": 0.0, "O": 0.93, "Hf": 0.06, "Gd": 0.0, "Y": 0.01}, "lowest_empty_state_shares": {"Si": 0.04, "O": 0.22, "Hf": 0.51, "Gd": 0.15, "Y": 0.07}, "threshold_shift_V": -0.882, "largest_force_left_eV_per_angstrom": 0.153, "dopants": {"Gd": {"effective_coordination_number": 5.07, "oxygen_bond_angstrom": 2.272, "share_of_its_oxygens_on_Si": 0.7, "share_of_its_oxygens_on_Hf": 0.3}, "Y": {"effective_coordination_number": 5.27, "oxygen_bond_angstrom": 2.256, "share_of_its_oxygens_on_Si": 0.5, "share_of_its_oxygens_on_Hf": 0.5}}, "Si_O_Si_bridges": 40, "oxygens_on_one_Si": 16, "O_O_bonds": 0}, "structure_from_the_learned_potentials": {"cell_angstrom": [10.5, 10.5, 29.0], "elements": "Si Si O O Si O O Si O Si Si Si O O O O Si Si O O O O Si O O O O O Si O Si O O O O O Si O Si O Si O O O O O O O O O Si O Si Si Si Si O Si O O O O O Si Si O O O O O O Si O O O O O O Hf O O O O O Hf O O Hf O Hf O O Hf O O O Hf Hf O Hf Hf O O Hf O O O O Hf Hf O Hf Hf Hf O O O O Hf O O O O O O O Hf O Hf Hf O O Hf O O O O Hf Hf Hf O Hf O O O O O Gd O O Y Y O Gd O Gd Y O O Gd Y O O O", "tags": "10011110111001011101001010100101101010011100011111101000111000010011101011221221211222222111112112122221121222212121111222111111212221212121112211111111111111111111", "positions_angstrom": [[5.33, 1.806, 12.429], [10.06, 7.42, 6.244], [2.42, 7.739, 7.383], [3.384, 8.07, 9.709], [7.198, 3.865, 12.193], [0.55, 3.399, 9.341], [6.566, 5.863, 9.861], [6.4, 3.985, 6.791], [6.01, 9.847, 10.479], [0.287, 4.368, 15.832], [6.035, 8.562, 16.522], [7.18, 6.887, 5.938], [9.618, 8.591, 7.296], [1.394, 3.405, 15.024], [2.889, 2.609, 8.307], [0.121, 9.906, 10.014], [0.248, 4.496, 10.476], [7.757, 4.736, 9.519], [6.654, 5.325, 5.848], [9.274, 5.116, 9.935], [2.307, 5.9, 5.587], [6.117, 7.909, 5.207], [5.252, 5.452, 10.733], [0.992, 3.598, 6.781], [4.298, 4.44, 9.905], [8.722, 7.001, 5.378], [8.797, 9.672, 11.862], [6.251, 1.048, 8.354], [8.091, 9.01, 7.661], [9.793, 3.316, 16.508], [3.432, 8.661, 8.233], [2.135, 0.838, 10.565], [8.521, 4.44, 12.862], [0.709, 1.144, 8.228], [1.281, 5.676, 10.706], [4.889, 4.062, 7.36], [8.918, 5.802, 13.68], [2.571, 5.163, 8.061], [4.986, 8.916, 5.832], [1.966, 7.693, 12.095], [1.509, 0.181, 9.259], [0.538, 3.648, 11.912], [0.806, 8.001, 5.34], [0.138, 6.085, 7.005], [6.625, 2.439, 6.209], [3.986, 9.153, 12.016], [8.116, 1.011, 10.192], [9.896, 6.728, 12.765], [6.575, 2.664, 13.037], [7.421, 3.572, 10.619], [3.32, 7.877, 11.288], [2.778, 10.134, 8.225], [8.973, 10.117, 10.314], [1.266, 2.675, 8.116], [3.678, 4.028, 8.427], [6.469, 0.862, 6.73], [5.905, 4.93, 12.177], [5.562, 9.483, 11.994], [5.521, 1.802, 10.797], [7.447, 4.266, 7.99], [7.717, 10.283, 6.674], [4.834, 8.659, 7.439], [3.55, 8.438, 5.146], [6.493, 0.829, 9.929], [1.484, 5.181, 6.835], [7.299, 7.582, 7.424], [10.138, 5.391, 14.749], [8.161, 9.218, 9.24], [5.798, 0.307, 12.92], [5.354, 0.035, 5.805], [4.353, 6.6, 11.493], [2.321, 7.546, 5.768], [1.283, 8.212, 16.258], [5.049, 7.373, 15.98], [3.699, 4.232, 23.803], [6.145, 7.726, 23.851], [7.445, 0.64, 20.236], [6.464, 5.974, 22.039], [7.581, 0.726, 22.319], [5.085, 7.727, 20.224], [3.744, 5.971, 21.843], [8.644, 10.095, 17.633], [3.436, 6.078, 18.34], [8.998, 9.474, 21.842], [7.582, 4.226, 22.325], [8.952, 7.727, 23.8], [3.698, 0.727, 23.794], [2.333, 7.724, 22.321], [6.14, 0.722, 23.844], [1.796, 2.243, 16.692], [7.592, 8.202, 16.217], [1.225, 10.494, 13.422], [1.448, 9.563, 19.664], [9.363, 6.526, 17.822], [8.946, 0.728, 23.795], [10.124, 4.62, 19.735], [3.372, 2.527, 19.574], [10.246, 5.974, 23.428], [1.954, 7.734, 20.269], [2.333, 4.226, 22.325], [4.998, 9.472, 23.422], [6.463, 2.476, 22.037], [1.218, 9.475, 22.041], [6.722, 2.432, 19.393], [2.804, 0.666, 15.863], [6.143, 4.221, 23.854], [1.247, 5.157, 16.896], [8.992, 2.48, 21.843], [4.995, 5.973, 23.43], [2.33, 0.726, 22.323], [3.743, 2.482, 21.844], [9.536, 8.258, 16.869], [7.584, 7.724, 22.324], [10.259, 2.624, 19.952], [1.214, 5.974, 22.034], [10.442, 8.715, 18.678], [5.012, 1.079, 19.323], [8.073, 7.841, 20.145], [8.715, 1.556, 16.78], [8.95, 4.232, 23.8], [3.746, 9.472, 21.838], [1.213, 2.475, 22.033], [2.56, 0.722, 20.301], [6.539, 5.925, 18.688], [2.433, 4.227, 20.244], [10.375, 0.438, 20.068], [1.209, 10.006, 15.351], [8.171, 1.073, 15.017], [10.245, 9.474, 23.43], [8.349, 5.915, 19.469], [0.895, 7.722, 23.85], [0.889, 0.726, 23.852], [4.995, 2.475, 23.429], [5.785, 9.836, 15.514], [0.893, 4.222, 23.851], [7.584, 4.123, 20.27], [3.702, 7.725, 23.793], [4.853, 5.83, 19.674], [10.244, 2.475, 23.427], [8.784, 9.73, 19.648], [5.7, 9.257, 17.963], [4.607, 9.515, 19.728], [6.469, 9.473, 22.031], [8.992, 5.976, 21.842], [3.076, 9.499, 18.482], [1.31, 2.437, 18.659], [0.28, 0.803, 16.496], [2.911, 6.684, 16.299], [3.593, 2.547, 17.518], [7.559, 6.349, 14.262], [5.426, 6.602, 13.848], [4.904, 0.794, 16.968], [5.06, 3.701, 19.651], [1.84, 1.842, 12.386], [3.875, 2.248, 12.862], [1.468, 5.598, 12.874], [1.329, 5.825, 19.185], [3.234, 6.058, 14.231], [8.772, 2.303, 18.788], [7.672, 9.716, 14.244], [0.121, 8.787, 12.516], [6.321, 8.338, 12.816], [6.715, 2.009, 17.389], [9.818, 9.028, 14.795]]}, "structure_after_r2SCAN": {"cell_angstrom": [10.5, 10.5, 29.0], "elements": "Si Si O O Si O O Si O Si Si Si O O O O Si Si O O O O Si O O O O O Si O Si O O O O O Si O Si O Si O O O O O O O O O Si O Si Si Si Si O Si O O O O O Si Si O O O O O O Si O O O O O O Hf O O O O O Hf O O Hf O Hf O O Hf O O O Hf Hf O Hf Hf O O Hf O O O O Hf Hf O Hf Hf Hf O O O O Hf O O O O O O O Hf O Hf Hf O O Hf O O O O Hf Hf Hf O Hf O O O O O Gd O O Y Y O Gd O Gd Y O O Gd Y O O O", "tags": "10011110111001011101001010100101101010011100011111101000111000010011101011221221211222222111112112122221121222212121111222111111212221212121112211111111111111111111", "positions_angstrom": [[5.36, 1.807, 12.408], [10.06, 7.42, 6.244], [2.42, 7.739, 7.383], [3.393, 8.052, 9.701], [7.252, 3.835, 12.177], [0.546, 3.413, 9.325], [6.594, 5.854, 9.85], [6.4, 3.985, 6.791], [6.031, 9.844, 10.458], [0.436, 4.353, 15.794], [6.192, 8.566, 16.464], [7.18, 6.887, 5.938], [9.618, 8.591, 7.296], [1.536, 3.421, 14.927], [2.889, 2.609, 8.307], [0.145, 9.906, 9.988], [0.272, 4.518, 10.46], [7.791, 4.739, 9.509], [6.654, 5.325, 5.848], [9.304, 5.151, 9.913], [2.307, 5.9, 5.587], [6.117, 7.909, 5.207], [5.288, 5.427, 10.72], [0.992, 3.598, 6.781], [4.321, 4.425, 9.894], [8.722, 7.001, 5.378], [8.841, 9.67, 11.847], [6.251, 1.048, 8.354], [8.091, 9.01, 7.661], [10.05, 3.224, 16.494], [3.432, 8.661, 8.233], [2.151, 0.868, 10.551], [8.575, 4.399, 12.848], [0.709, 1.144, 8.228], [1.341, 5.67, 10.684], [4.889, 4.062, 7.36], [8.981, 5.752, 13.673], [2.571, 5.163, 8.061], [4.986, 8.916, 5.832], [2.017, 7.659, 12.114], [1.522, 0.191, 9.258], [0.537, 3.667, 11.888], [0.806, 8.001, 5.34], [0.138, 6.085, 7.005], [6.625, 2.439, 6.209], [4.024, 9.124, 11.99], [8.142, 1.005, 10.174], [9.958, 6.681, 12.763], [6.627, 2.633, 13.016], [7.48, 3.559, 10.598], [3.354, 7.843, 11.277], [2.778, 10.134, 8.225], [9.004, 10.113, 10.3], [1.266, 2.675, 8.116], [3.678, 4.028, 8.427], [6.469, 0.862, 6.73], [5.953, 4.894, 12.15], [5.596, 9.464, 11.973], [5.554, 1.812, 10.778], [7.447, 4.266, 7.99], [7.717, 10.283, 6.674], [4.834, 8.659, 7.439], [3.55, 8.438, 5.146], [6.516, 0.825, 9.922], [1.484, 5.181, 6.835], [7.299, 7.582, 7.424], [10.189, 5.328, 14.741], [8.181, 9.211, 9.237], [5.804, 0.3, 12.886], [5.354, 0.035, 5.805], [4.392, 6.575, 11.469], [2.321, 7.546, 5.768], [1.39, 8.216, 16.181], [5.207, 7.373, 15.939], [3.842, 4.206, 23.678], [6.287, 7.7, 23.726], [7.579, 0.599, 20.128], [6.607, 5.948, 21.914], [7.724, 0.7, 22.194], [5.236, 7.702, 20.133], [3.886, 5.945, 21.718], [8.772, 10.078, 17.547], [3.588, 6.029, 18.318], [9.141, 9.448, 21.717], [7.725, 4.199, 22.2], [9.095, 7.7, 23.675], [3.841, 0.701, 23.669], [2.476, 7.697, 22.196], [6.282, 0.696, 23.719], [1.891, 2.212, 16.611], [7.74, 8.219, 16.126], [1.281, 10.45, 13.348], [1.593, 9.55, 19.548], [9.488, 6.52, 17.718], [9.089, 0.702, 23.67], [10.25, 4.581, 19.616], [3.512, 2.497, 19.467], [10.389, 5.948, 23.303], [2.102, 7.732, 20.161], [2.476, 4.199, 22.2], [5.14, 9.446, 23.297], [6.606, 2.45, 21.912], [1.361, 9.449, 21.916], [6.856, 2.404, 19.308], [2.9, 0.648, 15.757], [6.286, 4.195, 23.729], [1.387, 5.166, 16.835], [9.134, 2.453, 21.718], [5.138, 5.946, 23.305], [2.472, 0.7, 22.198], [3.885, 2.456, 21.719], [9.676, 8.245, 16.781], [7.727, 7.698, 22.199], [10.407, 2.596, 19.859], [1.357, 5.947, 21.909], [10.575, 8.707, 18.59], [5.146, 1.066, 19.234], [8.229, 7.81, 20.036], [8.853, 1.515, 16.738], [9.093, 4.206, 23.675], [3.889, 9.446, 21.713], [1.356, 2.448, 21.908], [2.704, 0.693, 20.186], [6.688, 5.914, 18.579], [2.543, 4.167, 20.146], [10.518, 0.418, 19.972], [1.327, 9.988, 15.27], [8.357, 1.109, 14.943], [10.388, 9.447, 23.305], [8.49, 5.893, 19.353], [1.037, 7.696, 23.725], [1.032, 0.7, 23.727], [5.138, 2.448, 23.304], [5.894, 9.838, 15.461], [1.036, 4.196, 23.726], [7.706, 4.108, 20.159], [3.845, 7.699, 23.668], [5.035, 5.799, 19.606], [10.387, 2.449, 23.302], [8.935, 9.704, 19.556], [5.873, 9.252, 17.909], [4.766, 9.485, 19.636], [6.612, 9.447, 21.906], [9.135, 5.95, 21.717], [3.233, 9.46, 18.378], [1.446, 2.376, 18.572], [0.408, 0.746, 16.442], [3.062, 6.724, 16.3], [3.698, 2.517, 17.417], [7.623, 6.291, 14.258], [5.518, 6.579, 13.826], [5.025, 0.797, 16.895], [5.195, 3.672, 19.537], [1.841, 1.864, 12.415], [3.916, 2.294, 12.83], [1.551, 5.55, 12.894], [1.476, 5.802, 19.148], [3.354, 6.074, 14.213], [8.907, 2.272, 18.717], [7.79, 9.747, 14.18], [0.161, 8.739, 12.489], [6.377, 8.322, 12.771], [6.855, 1.976, 17.314], [9.946, 8.992, 14.719]]}, "run_times": ["melt and quench of 2 cells with the learned potential PET-MAD, 64 runs (164 atoms): 1,919 to 4,267 s each on 4 vCPUs (AMD EPYC, Intel Xeon).", "r²SCAN relaxation in VASP, 128 runs (164 atoms): 941 to 3,904 s each on 16 vCPUs (AMD EPYC, Intel Xeon).", "HSE06 single point in VASP, 4 runs (164 atoms): 1,253 to 2,311 s each on 16 vCPUs (AMD EPYC, Intel Xeon)."]}